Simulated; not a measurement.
{"formula": "Y4AgZn3", "space_group": "R-3m", "property": "orbital make-up of the electronic states", "method": {"name": "r²SCAN, with Löwdin's projections of the states", "program": "our DFT code", "known_error": "In our tests on 61 crystals, our DFT code and VASP agreed within 0.05 eV on a centre and 1 point on a share nine times in ten, but another choice of orbitals often changes a share by 10 to 60% of itself, and typically moves a centre by 0.1 eV, or by 0.3 for an early metal's d and 0.7 for a metal's p."}, "notes": ["Our DFT code projects the states on free atoms' orbitals, made orthogonal by Löwdin's method, and our own script averages over energy, so counts and shares are approximate.", "A shell's centre is the mean energy of the middle 80% of its filled states, over all its element's atoms, and its marks are the means around their 10% and 90% points. Its count includes its share of the bonds, so a formally empty shell has one too.", "In our tests against measurement (in arXiv:1505.05245 and arXiv:2007.11150), r²SCAN put the d states of Zn and Cd 1.6 to 3.2 eV too high.", "Energies are from the Fermi level, and states are counted down to −12 eV, or −17 for Y 4d and Zn 3d. A shell may have gaps between its marks, so its centre is a mean and needn't be a level. Weight in a distant band can pull a mark far out, and the centre too.", "Densities of states are of both spins, and are converged to about 5%, except beside narrow peaks and in dips. Those at the Fermi level are averaged over about 0.1 eV, so beside a steep edge they take in its tail.", "The rest of the states lies in shells that aren't named, such as most elements' outer s, or in no orbital, as between the atoms. Most metals' empty p shells aren't projected on, so their neighbours' counts and shares take in part of that weight.", "The d shell of Y is wide enough to take in part of the neighbours' states, so its weight in the filled states and at the Fermi level can be too high."], "structure": {"cell": {"a": 5.064, "c": 24.792}, "sites": [["Y", "6c", 0, 0, 0.1265], ["Y", "6c", 0, 0, 0.3765], ["Ag", "3a", 0, 0, 0], ["Zn", "3b", 0, 0, 0.5], ["Zn", "6c", 0, 0, 0.2493]], "relaxed_in": "r²SCAN", "starting_structure": "a calculated one from the Alexandria database"}, "values": {"filled_shells": {"Y 4d": {"electrons_per_atom": 2.4, "centre_eV": -1.78, "lower_mark_eV": -4.8, "upper_mark_eV": -0.3}, "Ag 4d": {"electrons_per_atom": 9.7, "centre_eV": -5.29, "lower_mark_eV": -5.5, "upper_mark_eV": -4.9}, "Zn 3d": {"electrons_per_atom": 9.9, "centre_eV": -7.21, "lower_mark_eV": -7.3, "upper_mark_eV": -7.1}}, "states_at_the_fermi_level_per_eV_per_atom": 0.76, "mean_states_per_eV_per_atom_in_ranges_from_the_fermi_level": {"−1.5 to 0 eV": 0.67, "−0.3 to 0 eV": 0.71, "0 to 0.3 eV": 0.85, "0 to 1.5 eV": 0.72}, "shares_at_the_fermi_level_percent": {"Y 4d": 72, "Ag 4d": 1, "Zn 3d": 1, "the rest": 26}, "states_at_the_fermi_level_per_eV_per_atom_of_its_element": {"Y 4d": 1.09, "Ag 4d": 0.067, "Zn 3d": 0.017}}, "ground_state": {"method": "r²SCAN", "program": "our DFT code", "energy_above_hull_meV_per_atom": 4, "magnetic_order": "none"}, "notes_on_the_results": {"notes": ["Within 1.5 eV of the Fermi level the density of states, per eV and atom and averaged over about 0.1 eV, is highest (1.12) at the upper end of that range. Within 1.5 eV of the Fermi level it is lowest (0.17) at +0.90 eV."]}, "run_times": {"this_property": ["Our DFT code, r²SCAN single point with density of states (8 atoms, 8×8×8 k-mesh, 15×15×15 k-mesh for the density of states): 25 s on 16 vCPUs (AMD EPYC)."]}}